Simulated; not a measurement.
{"formula": "RuBrF3", "space_group": "Cmmm", "property": "Mössbauer parameters", "of": {"nucleus": "99Ru"}, "method": {"name": "r²SCAN+rVV10", "program": "dft", "known_error": "In our tests its isomer shifts missed 11 measured ones by 0.06 mm/s on average, of a range of 1.9."}, "notes": ["The parameters are for atoms at rest. Velocities are for the γ ray of 89.4 keV. The coupling is eQVzz, for the excited level's tabulated quadrupole moment Q of +231 mb (Stone, IAEA, INDC(NDS)-0833, 2021).", "The hyperfine field rests on the calculated magnetic order, leaves out its orbital and dipolar parts, which can be as large, and isn't given as a value. In our tests on two oxides, with parallel spins, it was 0.9 and 2.9 times the measured one.", "The isomer shift is against Ru metal, from the density at the nucleus by a straight line that is fitted to the measured shifts of 11 sites. Four of those are complex ions, which we calculated in salts of our own choice. We haven't compared this nucleus's calculated couplings with measured ones.", "The gradients are those of the magnetic state, whose order, uneven filling of the orbitals or slight distortion can give a site a gradient or an asymmetry that the structure's symmetry forbids.", "The gradient at Ru depends on how its open d shell is filled, which spin–orbit coupling, left out here, can change. In our tests on four salts of Fe with nearly degenerate d orbitals, the splittings were mostly 1.6 to 3 times too large.", "The remaining notes are on the crystal's structure and ground state.", "Without a U, the gap in r²SCAN+rVV10 of a compound with moments on an open d shell can be several times too narrow.", "r²SCAN+rVV10 can choose the wrong magnetic order, or give one to a crystal that really has none."], "caution": "The crystal's structure or ground state is in some doubt; see the notes after the results.", "structure": {"cell": {"a": 6.771, "b": 7.187, "c": 6.791}, "sites": [["Ru", "4k", 0, 0, 0.2686], ["Br", "4g", 0.2406, 0, 0], ["F", "4h", 0.1898, 0, 0.5], ["F", "8n", 0, 0.2581, 0.279]], "relaxed_in": "r²SCAN+rVV10", "starting_structure": "a calculated one from the Alexandria database"}, "values": {"sites": {"Ru": {"isomer_shift_mm_per_s": -0.32, "quadrupole_coupling_mm_per_s": 0.22, "Vzz_1e21_V_per_m2": 2.84, "asymmetry": 0.32, "Vzz_axis": "along b (towards a neighbouring F)", "contact_hyperfine_field_T": null}}}, "ground_state": {"method": "r²SCAN+rVV10", "program": "dft", "energy_above_hull_meV_per_atom": 21, "magnetic_order": "antiferromagnetic"}, "notes_on_the_results": {"notes": ["At Ru the calculation gives a contact hyperfine field of size 36.5 T.", "By Löwdin's projections, Ru's d orbitals hold 6.18 electrons, and dxy + dx²−y² − (dxz + dyz)/2 − dz² is +0.70, with z along the axis of Vzz. These counts move charge from anions to cations, so they compare only between sites with like neighbours, and to about 0.03 electron. A positive imbalance makes Vzz more positive, but uneven p orbitals, which aren't counted, often outweigh it.", "The remaining notes are on the crystal's structure and ground state.", "The crystal's relaxation began in space group C2/m with 10 atoms in the primitive cell, and ended within 0.03 Å of the higher symmetry of space group Cmmm.", "The ground state leaves out spin–orbit coupling, which is strong on Ru, and can change or remove the moments, and with them the order and any gap."]}, "run_times": {"this_property": ["r²SCAN+rVV10 single point with electric field gradients (10 atoms, 256 k-points, spin-polarised): 18 s on 16 vCPUs (AMD EPYC).", "r²SCAN+rVV10 single point (10 atoms, 256 k-points, spin-polarised): 36 s on 16 vCPUs (Intel Xeon).", "Together these used 14 vCPU-minutes."]}}